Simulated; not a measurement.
{"formula": "MgMn2S4", "space_group": "I4_1/amd", "property": "band gap", "method": {"name": "HSE06, without phonons or spin–orbit coupling", "program": "dft", "known_error": "In our tests on 44 magnetic insulators of 3d metals, HSE06 missed the measured gap, mostly an edge of absorption, by 0.7 eV on average, and was usually too wide."}, "notes": ["HSE06's band edges were sought on its k-mesh, at points where the ground state's bands lie at or near their edges, and where its own levels pointed to a narrower gap. So a place that symmetry doesn't fix is usually taken from those bands, and is only rough.", "HSE06 can hold up moments and open a false gap in a compound that is really a metal, as many with one d electron or a mixed valence are.", "Coordinates of k are in the reciprocal axes of the conventional cell.", "The remaining notes are on the crystal's structure and ground state.", "r²SCAN can choose the wrong magnetic order, or give one to a crystal that really has none."], "caution": "The crystal's structure or ground state is in some doubt; see the notes after the results.", "values": {"band_gap_eV": 0.93, "gap_type": "indirect", "valence_top_at": "near k = (0.34, 0.29, 0.42)", "conduction_bottom_at": "near k = (0.5, 0.5, 0.44)", "least_direct_gap_eV": 1.04, "least_direct_gap_at": "near k = (0.47, 0.47, 0.5)"}, "structure": {"origin_choice": 2, "cell": {"a": 6.927, "c": 11.432}, "sites": [["Mg", "4a", 0, 0.75, 0.125], ["Mn", "8d", 0, 0, 0.5], ["S", "16h", 0, 0.0196, 0.2624]], "relaxed_in": "r²SCAN", "starting_structure": "a calculated one from the Materials Project"}, "ground_state": {"method": "r²SCAN", "program": "dft", "energy_above_hull_meV_per_atom": 47, "band_gap_eV": 0.23, "magnetic_order": "antiferromagnetic"}, "notes_on_the_results": {"notes": ["At their nearest, the two edges' k-points lie 0.25 Å⁻¹ apart.", "The remaining notes are on the crystal's structure and ground state.", "In rougher runs, whose k-points may differ, another magnetic order lies only 3.9 meV per Mn above the one that is given, and has a gap in r²SCAN that is about 0.6 eV wider.", "In its magnetic order, a distortion strains the crystal by up to 0.8% and shifts atoms by up to 0.01 Å, which is averaged out in the structure that is given.", "Calculated moments can open a gap as narrow as this crystal's in one that is really a metal, as r²SCAN's do in TaSe₂, though a real gap may also be wider."]}, "run_times": {"this_property": ["HSE06 single point with band energies, 2 runs (14 atoms, 3×3×3 k-mesh, spin-polarised): 22 s (bands at 6 k-points) and 29 s (bands at 8 k-points) on 16 vCPUs.", "PBEsol+U single point, 2 runs (14 atoms, 16 k-points, spin-polarised): 14 to 16 s each on 4 vCPUs (Intel Xeon).", "PBEsol+U search for the lowest filling of the orbitals (14 atoms, 16 k-points, spin-polarised, light settings): 5 s on 4 vCPUs (AMD EPYC 9R45).", "Together these used 16 vCPU-minutes."]}}